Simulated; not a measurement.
{"step": "SiH3CH3* → CH3* + SiH3*", "covered_by": "Cl*, 6 in the cell, or 5.7 a nm²", "face": "δ-Ni₂Si(100)", "about": "Part of a network of reactions for the thermal atomic layer deposition of Ni2Si on itself. The slab was cut from the crystal at rev-vdW-DF2's lattice (a = 5.016, b = 3.715, c = 7.040 Å), and is 6.9 Å thick, with its lowest 44% of atoms held and Ni outermost. In rev-vdW-DF2 it had the lowest surface energy, by only 1 to 3%, of 57 endings of 9 low-index faces that aren't polar, each in its smallest cell, at chemical potentials midway between those of the film's equilibria with its two neighbouring solids. In rev-vdW-DF2's tests of this slab with Cl, CO and an adatom, a finer k-mesh than the energies' moved an energy of adsorption by up to 0.007 eV (0.5%), a wider cell (where the site was the same) by 0.009 eV (0.7%), and more held layers by 0.07 eV (5.0%), where the percentages are of those energies' mean size. The film is taken to be this form of the crystal, though it may grow in another, or be amorphous.", "method": "Plane-wave PAW DFT in our DFT code. rev-vdW-DF2 made the structures and vibrations, from starts that learned potentials proposed, and r²SCAN+rVV10, optB88-vdW and RPBE are single points on those structures. optB88-vdW is close kin to rev-vdW-DF2, so their agreement shows little. RPBE has no dispersion, so it binds large fragments too weakly, to the slab and to each other. A star marks what is adsorbed. Energies are electronic, with no zero-point energy unless they say so. PET-MAD ran with D3 dispersion. The slab is Ni48Si24, with its lowest 32 atoms held, in a cell of 1.05 nm² by 25 Å, with a dipole correction. Its k-mesh is 2×2 shifted for structures and 3×3 for energies, which are extrapolated from a Gaussian smearing of 0.2 eV. Each energy had a search for lower electronic states. rev-vdW-DF2's also tested for a magnet, and the other methods have spin only where it found one. In a bond or a structure the slab's atoms are marked (s) and the layer's (l), and z is from the slab's highest atom under the layer alone. Atoms count as bonded within 1.22 times the sum of their covalent radii plus 0.1 Å, and hollows of different stacking aren't told apart. Wavenumbers are with the slab held still, so by the reduced mass the stretch of a bond to one of its atoms is too low, by up to about half where that atom is much the lighter. The layer is held still too, so the stretch of a heavy atom's bond to one of its light atoms can be several times too low. The layer's copies are spectators, and whatever the equation names is added to them. Every structure has that same count, which stay whole on the slab but are arranged anew, and its energy is taken against the layer alone, as its own search arranged it, which needn't be the lowest way. What is added can squeeze the spectators into the rest of a small cell, which can cost more than on a wide face at this coverage. Only a metal atom that is added, bare or in a complex, may bond to spectators, and not if one of its ligands is their like. Any other bond to one counts as another species, and so as another step. Whether such a layer would form, or last at a process's temperature, isn't tested here. Each reactant and product is at its lowest found, in a cell of its own with the whole layer. But SiH3CH3* was sought by landing the free molecule, so a lower form may lie behind a barrier. A path may pass through such a form, and the values still count from the given one.", "the_layer_alone_in_rev-vdW-DF2": {"copies_by_their_bonds": {"Cl to 2 Ni": 4, "Cl to 1 Ni and 1 Si": 2}}, "search": "The learned potential PET-MAD began 18 scans and 40 guesses with the bonds half made, tried tops in 96 further arrangements of the spectators, and refined the lowest. DFT tried 1 of its lowest paths, and a lower one may exist. Moves between sites, of the spectators too, are taken to be faster than the step.", "known_errors": ["Against 15 barriers of small molecules on Ru, Rh, Ir and NiAl, derived from measurements (three are those of functionals that match molecular beams, one of them RPBE), the mean absolute error was 0.41 eV (46% of the mean size) in rev-vdW-DF2, 0.50 (55%) in r²SCAN+rVV10, 0.35 (39%) in optB88-vdW and 0.16 (18%) in RPBE. On average rev-vdW-DF2 put the 7 from the gas 0.56 eV (77%) too low, the 5 splittings on the surface 0.29 eV (31%) too low and the 3 recombinations 0.28 eV (22%) too high. In rev-vdW-DF2, 29 differences between them of over 0.2 eV (0.87 on average) were 58% off, and 86% had the right sign. So rev-vdW-DF2 missed our pass mark (0.2 eV and 25%, with differences under 50% off and 85% right in sign). RPBE met it. Trends between faces are barely tested. No measured case had a halogen, a precursor or a large ligand, or was on Mo or a silicide.", "That check is of clean faces. Among spectators only two values were checked, water's binding among O on Ru and CO's barrier to burning among O on Rh (with 0.44 of a layer, against the measured 0.5), and the mean absolute error was 0.18 eV (20% of the mean size) in rev-vdW-DF2, 0.33 (37%) in r²SCAN+rVV10, 0.18 (21%) in optB88-vdW and 0.27 (30%) in RPBE. These are too few for a pass.", "A lower arrangement may exist. A fragment that is no step's reactant has seldom had such a start.", "Of 161 random states and tops on covered faces, a search twice as long from another seed found one lower by over 0.1 eV for 29 (18%), by 1.12 eV at most, and only a higher one for 25. It found one for 1 of the 2 that had none.", "In 14 random cases with no spin in the narrower cells, VASP's r²SCAN+rVV10 gave the saddles' heights over their two ends within 0.008 eV of this program's on average (1.0% of their mean size), and 0.04 eV at worst."], "outcome": "The top is a saddle that was converged on DFT's forces, with a negative curvature along its mode. DFT relaxations from its two sides gave the structures before and after it. Those could stop at 0.05 eV/Å, so either may be a shelf and no true minimum.", "top_above_the_reactants_eV": {"covered": {"rev-vdW-DF2": 1.35, "r²SCAN+rVV10": 1.44, "optB88-vdW": 1.3, "RPBE": 1.48, "range": "0.18 eV, 13% of their mean size (0.14 eV without RPBE)"}, "clean": {"rev-vdW-DF2": 0.93, "r²SCAN+rVV10": 0.93, "optB88-vdW": 0.99, "RPBE": 1.12}}, "top_above_the_free_molecule_eV": {"covered": {"rev-vdW-DF2": -0.13, "r²SCAN+rVV10": -0.35, "optB88-vdW": -0.11, "RPBE": 0.95, "range": "1.30 eV, 338% of their mean size (0.24 eV without RPBE)", "signs": "differ, but only by RPBE's"}, "clean": {"rev-vdW-DF2": -0.87, "r²SCAN+rVV10": -1.17, "optB88-vdW": -0.67, "RPBE": 0.07}}, "top_above_the_products_eV": {"covered": {"rev-vdW-DF2": 1.19, "r²SCAN+rVV10": 1.39, "optB88-vdW": 1.09, "RPBE": 1.01, "range": "0.38 eV, 32% of their mean size (0.30 eV without RPBE)"}, "clean": {"rev-vdW-DF2": 0.97, "r²SCAN+rVV10": 1.09, "optB88-vdW": 0.9, "RPBE": 0.96}}, "reaction_energy_eV": {"covered": {"rev-vdW-DF2": 0.16, "r²SCAN+rVV10": 0.05, "optB88-vdW": 0.2, "RPBE": 0.47, "range": "0.42 eV, 191% of their mean size (0.15 eV without RPBE)", "signs": "agree"}, "clean": {"rev-vdW-DF2": -0.04, "r²SCAN+rVV10": -0.16, "optB88-vdW": 0.1, "RPBE": 0.16}}, "rise_of_the_top_from_the_clean_face_eV": {"rev-vdW-DF2": 0.74, "r²SCAN+rVV10": 0.82, "optB88-vdW": 0.57, "RPBE": 0.88, "range": "0.31 eV, 41% of their mean size (0.25 eV without RPBE)", "signs": "agree"}, "entrance": "PET-MAD pressed the molecule through the layer onto the slab and lifted it off in several ways, and DFT relaxed only the highest point of the lowest one or two, with the height of its centre held and springs that keep its bonds from stretching far, which can raise it. A point whose layer then moved by over 0.8 Å is passed over, so the easiest way in may be lower. It lay 3.1 Å from the slab, and at -0.25 eV against the free molecule in rev-vdW-DF2. So no clear barrier over the gas was seen, but the potential may hide one further in.", "rates": {"about": "By transition-state theory, at kT/h over the highest in free energy of the top and the two sides, with no tunnelling, diffusion or count of equivalent paths. Where two fragments meet, a constant is per site, and is to be multiplied by both coverages. The adsorbate's atoms vibrate harmonically on a rigid slab, with imaginary modes and those under 50 cm⁻¹ raised to that, which understates the entropy of what is loosely bound. They leave out the layer's own vibrations and the entropy of its arrangements.", "°C": [200, 300, 400], "forward": {"rev-vdW-DF2_zero_point_change_to_the_top_eV": 0.0, "rev-vdW-DF2_prefactor_over_the_top_at_300_°C_per_s": "8.1e+11", "log10_rate_constant_per_s": {"rev-vdW-DF2": [-2.5, 0.0, 1.8], "r²SCAN+rVV10": [-3.5, -0.8, 1.1], "optB88-vdW": [-1.9, 0.5, 2.2], "RPBE": [-3.8, -1.1, 0.9], "range": [1.9, 1.6, 1.3], "range_without_RPBE": [1.6, 1.3, 1.1]}}, "backward": {"rev-vdW-DF2_zero_point_change_to_the_top_eV": 0.02, "rev-vdW-DF2_prefactor_over_the_top_at_300_°C_per_s": "3.8e+12", "log10_rate_constant_per_s": {"rev-vdW-DF2": [-0.3, 1.9, 3.5], "r²SCAN+rVV10": [-2.5, 0.2, 2.0], "optB88-vdW": [0.7, 2.8, 4.2], "RPBE": [1.6, 3.5, 4.9], "range": [4.1, 3.3, 2.9], "range_without_RPBE": [3.2, 2.6, 2.2]}}, "from_the_gas": {"about": "Of an ideal gas that is trapped at every collision, and then either leaves or takes this step, on 15 sites a nm². It assumes a free way to where the path begins, which may be a ready hole in the layer, so the real chance may be orders of magnitude lower.", "collisions_per_site_and_s_at_10_Pa": [12000.0, 11000.0, 10000.0], "log10_chance_per_collision_if_the_way_in_is_free": {"rev-vdW-DF2": [-3.8, -3.9, -3.9], "r²SCAN+rVV10": [-1.5, -2.0, -2.3], "optB88-vdW": [-4.0, -4.1, -4.1], "RPBE": [-15.2, -13.4, -12.0], "range": [13.7, 11.4, 9.7], "range_without_RPBE": [2.5, 2.1, 1.8]}}}, "in_rev-vdW-DF2": {"apart": {"SiH3CH3*": "Si to 2 Ni; H to 1 Ni (×2)", "CH3*": "C to 1 Ni and 1 Si; H to 1 Ni", "SiH3*": "Si to 2 Ni; H to 1 Ni"}, "along_the_path": {"before": {"eV_against_the_top_on_the_structures_mesh": -0.53, "parting_C1–Si5_Å": 1.87, "bonded": "Si to 1 Ni; H to 1 Ni"}, "top": {"eV_against_the_top_on_the_structures_mesh": 0.0, "parting_C1–Si5_Å": 2.14, "bonded": "C to 1 Ni; Si to 2 Ni; H to 1 Ni"}, "after": {"eV_against_the_top_on_the_structures_mesh": -0.11, "parting_C1–Si5_Å": 2.81, "bonded": "C to 1 Ni; Si to 2 Ni; H to 1 Ni"}}, "at_the_top": {"bonds_to_the_slab_Å": {"C1–Ni(s)": [2.09], "Si5–Ni(s)": [2.33, 2.42], "H6–Ni(s)": [1.51]}, "own_bonds_Å": {"C1–H2": 1.11, "C1–H3": 1.1, "C1–H4": 1.1, "C1–Si5": 2.14, "Si5–H6": 1.83, "Si5–H7": 1.49, "Si5–H8": 1.49}, "bader_charge_e": 0.15, "bader_charges_e": {"C1": -0.54, "H2": 0.07, "H3": 0.05, "H4": 0.06, "Si5": 2.06, "H6": -0.3, "H7": -0.63, "H8": -0.62}, "work_function_eV": {"the_layer_alone": 5.86, "with_it": 5.64}, "wavenumbers_cm-1": "65i 145 181 209 282 340 374 392 508 605 736 761 820 895 898 1193 1371 1388 1853 2158 2168 2863 2947 3046", "to_the_nearest_spectators_Å": ["H3–Cl(l) 3.06", "H2–Cl(l) 3.09", "Si5–Cl(l) 3.37"], "structure_Å": "C1 0.00 0.00 2.03; H2 0.85 -0.64 1.72; H3 -0.91 -0.61 2.07; H4 0.29 0.34 3.04; Si5 -0.77 1.98 1.80; H6 -1.76 3.45 1.33; H7 0.18 2.79 2.62; H8 -1.92 1.56 2.65; Ni(s) 0.68 0.84 0.24; Ni(s) -1.54 3.08 -0.11; Cl(l) -2.50 -3.17 1.58; Cl(l) 3.66 -1.87 2.03; Cl(l) 2.56 1.69 1.39"}}, "notes": ["On the clean face, the C–Si distance is already 2.64 Å in the minimum before the saddle, which is past what counts as a bond. "], "doubts": ["Some of these results are doubtful; see the notes after them."], "notes_on_the_results": {"doubts": ["On PET-MAD 7 of 40 starts of SiH3CH3* on the clean face broke up, so it may split as it lands. Its state is only the lowest that stayed whole.", "In rev-vdW-DF2 the minimum just after the top is shallow, and lies about 1.08 eV above the products' own states. The way on from there wasn't followed, so the barrier may be too low."]}, "run_times": ["a search for a fragment's layers with the learned potential PET-MAD (86 atoms): 2,637 s on 16 vCPUs (AMD EPYC).", "anneals by molecular dynamics, and relaxations with a learned potential, and not DFT (78 atoms): 63 s on one shared H100.", "relaxations with a learned potential, and not DFT (78 atoms): 1 s on one shared H100.", "rev-vdW-DF2 relaxation of a slab in our DFT code, 5 runs (78 atoms): 54 to 76 s each on 16 vCPUs (AMD EPYC).", "rev-vdW-DF2 single point on a slab in our DFT code, with a search for lower electronic states, 4 runs (78 to 86 atoms): 24 to 428 s each on 16 vCPUs (AMD EPYC, Intel Xeon).", "a search for a fragment's poses with the learned potential PET-MAD (80 atoms): 400 s on 16 vCPUs (AMD EPYC).", "a search for a step's saddles with the learned potential PET-MAD, 2 runs (80 to 86 atoms): 2,991 to 3,105 s each on 16 vCPUs (AMD EPYC, Intel Xeon).", "a search for a fragment's poses among spectators with the learned potential PET-MAD (86 atoms): 749 s on 16 vCPUs (Intel Xeon).", "rev-vdW-DF2 search for a saddle and its ends in our DFT code, with the learned potential PET-MAD choosing the steps (86 atoms): 510 s on 16 vCPUs (Intel Xeon).", "r²SCAN+rVV10 single point on a slab in our DFT code, with a search for lower electronic states, 2 runs (78 to 86 atoms): 133 to 362 s each on 16 vCPUs (AMD EPYC, Intel Xeon).", "optB88-vdW single point on a slab in our DFT code, with a search for lower electronic states, 2 runs (78 to 86 atoms): 68 to 198 s each on 16 vCPUs (AMD EPYC, Intel Xeon).", "RPBE single point on a slab in our DFT code, with a search for lower electronic states, 2 runs (78 to 86 atoms): 35 to 66 s each on 16 vCPUs (AMD EPYC, Intel Xeon).", "rev-vdW-DF2 force constants of an adsorbate by finite differences in our DFT code, 2 runs (86 atoms): 250 to 356 s each on 16 vCPUs (AMD EPYC)."]}